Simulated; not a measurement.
{"formula": "SrScAl4", "space_group": "F-43m", "property": "Bader charges", "method": {"name": "r²SCAN, with Bader's analysis of the density", "program": "our DFT code", "known_error": "In our tests on over 100 crystals, our DFT code's and VASP's mean charges of an element differed by 0.01 e in the median, and by about 0.3 e at most, in perchlorates, where our DFT code's match a calculation with all the electrons."}, "notes": ["A Bader charge is not an oxidation state: in a salt it's usually smaller, and in an alloy it also counts how the atoms share the space.", "Our own script averages the atoms' charges, and gives any maximum of the density on a bond between two like atoms of a non-metal or metalloid to those atoms.", "Electrons between the atoms, as in an electride, count as an atom's unless the density has a maximum there."], "values": {"mean_charges_e": {"Sr": 1.15, "Sc": 1.37, "Al": -0.63}, "mean_basin_volumes_Å3": {"Sr": 18.0, "Sc": 14.3, "Al": 22.8}}, "structure": {"cell": {"a": 7.908}, "sites": [["Sr", "4a", 0, 0, 0], ["Sc", "4c", 0.25, 0.25, 0.25], ["Al", "16e", 0.6243, 0.6243, 0.6243]], "relaxed_in": "r²SCAN", "starting_structure": "a calculated one from the Alexandria database"}, "ground_state": {"method": "r²SCAN", "program": "our DFT code", "energy_above_hull_meV_per_atom": 102, "magnetic_order": "none"}, "run_times": {"this_property": ["Our DFT code, r²SCAN single point with Bader charges (6 atoms, 9×9×9 k-mesh): 9 s on 4 vCPUs (Intel Xeon)."]}}